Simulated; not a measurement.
{"material": "amorphous Zr₂₉Ti₂₈Sr₂₃Si₂₀ oxide", "nominal_atomic_percent": {"O": 63.9, "Si": 7.22, "Sr": 8.3, "Ti": 10.11, "Zr": 10.47}, "how_its_cells_were_made": "The learned potential PET-MAD-S 1.6 cooled 6 melts of about 99 atoms (starting temperature 3900 to 4200 K) at 85 to 93 K/ps, with its pressure corrected to DFT's, to 45% of their starting temperature, and then to 300 K in a few ps. VASP, in r²SCAN+rVV10 without spin, then relaxed each glass's atoms and volume at 0 K. Springs kept the hot anions from pairing. So fast a quench leaves more disorder than a real glass has, and the composition may really crystallise or unmix.", "cell": "Number 2 of 6. One cell's values scatter about the glass's.", "atoms_in_the_cell": {"O": 64, "Si": 7, "Sr": 8, "Ti": 10, "Zr": 11}, "structure": {"method": "A learned potential's quench, last relaxed in r²SCAN+rVV10 by our DFT code.", "cubic_cell_side_angstrom": 11.115, "positions_angstrom": {"O": [[8.19, 3.24, 6.24], [9.33, 4.66, 4.27], [5.28, 9.95, 9.5], [5.0, 8.63, 2.3], [3.01, 7.49, 8.82], [4.0, 1.41, 2.69], [1.61, 10.92, 5.05], [3.18, 4.13, 3.59], [9.11, 2.52, 1.32], [0.8, 5.63, 4.46], [7.59, 9.52, 3.74], [0.75, 9.33, 8.5], [2.2, 5.98, 6.94], [4.36, 4.31, 7.06], [4.69, 2.13, 5.59], [5.09, 8.38, 6.15], [2.14, 1.62, 0.94], [2.51, 8.95, 6.75], [7.47, 9.45, 6.32], [0.26, 6.74, 8.85], [8.49, 6.44, 2.32], [3.79, 6.28, 1.37], [10.97, 10.54, 2.13], [7.57, 0.75, 5.2], [10.67, 2.91, 5.96], [4.1, 11.01, 0.47], [6.9, 3.93, 1.51], [6.08, 2.29, 7.78], [10.92, 4.07, 9.94], [8.98, 6.14, 10.4], [5.9, 6.04, 2.5], [4.19, 10.88, 7.09], [10.22, 0.71, 4.37], [8.26, 7.11, 4.77], [6.47, 5.53, 5.49], [7.94, 4.32, 8.84], [6.48, 3.37, 4.11], [8.74, 1.41, 8.24], [1.45, 4.62, 1.66], [8.09, 7.08, 7.9], [2.36, 1.68, 7.35], [5.56, 5.17, 10.42], [2.81, 10.31, 9.31], [7.26, 1.97, 10.68], [9.48, 9.32, 10.15], [2.32, 10.54, 2.5], [5.46, 6.86, 8.16], [11.1, 7.89, 6.37], [6.81, 1.26, 2.05], [1.31, 2.18, 3.4], [10.72, 0.02, 6.93], [0.61, 0.41, 9.95], [10.71, 7.46, 0.89], [3.97, 3.54, 0.99], [4.19, 1.4, 9.36], [10.4, 8.2, 3.55], [9.94, 5.31, 6.68], [1.76, 7.81, 2.53], [7.11, 7.82, 10.75], [2.86, 4.82, 9.41], [1.37, 9.16, 0.06], [8.6, 9.14, 1.45], [5.52, 10.71, 4.5], [3.86, 6.88, 3.9]], "Si": [[7.03, 10.32, 5.01], [3.1, 0.51, 1.63], [4.16, 11.02, 9.95], [9.53, 4.03, 5.77], [4.67, 7.12, 2.51], [1.25, 10.07, 9.86], [7.51, 2.44, 1.14]], "Sr": [[1.87, 2.61, 9.82], [3.49, 9.32, 4.36], [9.48, 9.2, 7.82], [6.34, 9.87, 0.88], [2.02, 3.54, 5.66], [1.84, 6.58, 10.84], [9.78, 0.41, 0.24], [10.05, 4.73, 1.21]], "Ti": [[3.65, 5.66, 8.13], [9.03, 7.98, 0.04], [5.18, 4.79, 0.99], [4.25, 1.47, 7.39], [2.46, 3.14, 2.21], [1.39, 7.51, 7.59], [7.53, 2.51, 8.91], [0.66, 0.45, 3.56], [8.66, 8.18, 3.04], [0.52, 8.84, 1.76]], "Zr": [[6.03, 3.62, 6.14], [9.39, 1.26, 6.12], [6.81, 7.38, 6.38], [1.57, 10.84, 7.01], [5.69, 1.49, 3.77], [10.36, 6.73, 5.01], [9.97, 5.29, 8.85], [2.23, 5.92, 3.15], [4.29, 8.84, 7.91], [6.98, 6.29, 9.53], [7.38, 5.24, 3.63]]}}, "density": {"method": "The volume that VASP's r²SCAN+rVV10 gave after the learned potential's quench.", "known_error": "It was 4% from the measured density (root mean square) in 45 oxide glasses and dense films.", "g_per_cm3": 4.12}, "thermal_conductivity": {"method": "Calculated by the harmonic theory of Allen and Feldman, in r²SCAN+rVV10 without spin, by our plane-wave PAW DFT code. That relaxed the cell's atoms again at its volume, to 0.003 eV/Å, and found its force constants by perturbation theory, at 500 eV and Γ. They were interpolated to 4×4×4 wavevectors, with the long-ranged forces of the Born charges. A mode's diffusivity sums its couplings to the others by the heat flux, and we gave that sum's delta function a Gaussian's standard deviation of 1.2 meV, which is four spacings of the lower half of the modes. The modes have Bose–Einstein statistics, and the structure is frozen at every temperature. Anharmonicity, the long free paths of sound waves, any electrons' heat and a film's interfaces are left out.", "known_error": "It usually reads low, and it failed its check on films. For about 55 bulk oxide glasses at room temperature, it gave a median 0.8 of the measured value, and 0.65 to 1.1 for eight in ten. About a quarter of those were measured as diffusivities, which we multiplied by our own heat capacities. For 19 oxide and nitride films the median was 0.8 too, but that range was 0.5 to 1.6, and it predicted the changes between one laboratory's films no better than assuming none. In–Zn and In–Ga–Zn oxides read 0.45 to 0.75, and no oxide of Hf or Zr could be checked. Other temperatures are nearly unchecked, and the cold values can be much lower still, as Si₃N₄'s was at 100 K.", "at_300_k_w_per_m_k": 0.756, "along_x_y_and_z_at_300_k_w_per_m_k": [0.736, 0.772, 0.762], "by_temperature_w_per_m_k": {"100 K": 0.396, "150 K": 0.533, "200 K": 0.632, "250 K": 0.704, "300 K": 0.756, "400 K": 0.824, "500 K": 0.862, "600 K": 0.886}}, "dielectric_response": {"method": "Perturbation theory in r²SCAN+rVV10 by our DFT code, on a shifted 2×2×2 mesh, with the ions' part from the harmonic modes at Γ. One soft mode can dominate that part in a cell.", "known_error": "These weren't themselves checked against measurements. In 356 oxide cells both constants were a median 2% above those of a method in VASP, whose static constant erred by about 25% against measured oxides. That one was 1.6 to 1.8 times too high for five of nine films with much La or Zr, and only 0.4 to 0.6 of the four highest measured constants, those of Nb₂O₅, SrTa₂O₆, LaLuO₃ and a bismuth borate.", "electronic_dielectric_constant": 3.74, "static_dielectric_constant": 14.9, "mean_born_charges_e": {"O": -2.23, "Si": 3.33, "Sr": 2.62, "Ti": 4.46, "Zr": 4.9}}, "run_times": ["r²SCAN+rVV10 relaxation, perturbation theory with a field and Allen–Feldman sums in our DFT code (100 atoms): 628 s on 16 vCPUs (AMD EPYC)."]}